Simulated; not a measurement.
{"formula": "Ba4In2O", "space_group": "I4_1/amd", "property": "phonon-limited electrical resistivity", "method": {"name": "An attempt at harmonic phonons and their coupling to the electrons by linear response in r²SCAN, without spin–orbit coupling, and then at the Boltzmann equation, whose result our own script scales to the converged plasma energy", "program": "dft"}, "notes": ["The DFT code relaxed the crystal again in r²SCAN, where its volume is the same. Linear response gave its harmonic phonons and their coupling to the electrons, on a mesh that stands for a supercell 17 Å wide. The electrons' smearing of 0.4 eV, with which the phonons were calculated, can hide a weak charge-density wave. For the sums over the Fermi surface, the phonons and their coupling were interpolated onto a much denser mesh."], "caution": "Some of these results are doubtful; see the notes after them.", "structure": {"origin_choice": 2, "cell": {"a": 5.516, "c": 30.759}, "sites": [["Ba", "8e", 0, 0.25, 0.131], ["Ba", "8e", 0, 0.25, 0.788], ["In", "8e", 0, 0.25, 0.287], ["O", "4a", 0, 0.75, 0.125]], "relaxed_in": "r²SCAN", "starting_structure": "a calculated one, made by putting other elements into a structure from the Materials Project or the Crystallography Open Database and relaxing it with the learned potential PET-OMat"}, "values": {"resistivity_300K_microohm_cm": null}, "ground_state": {"method": "r²SCAN", "program": "dft", "energy_above_hull_meV_per_atom": 10, "magnetic_order": "none"}, "notes_on_the_results": {"notes": ["No value is given. It is a semimetal or a poor metal, with a plasma energy of 1.0 eV in r²SCAN, whose few carriers depend too much on the functional and the mesh.", "The run's numbers follow all the same. They may be far off.", "By the Boltzmann equation, phonons give a perfect crystal 102 μΩ cm at 300 K, as the inverse of its mean conductivity. It is 96.1 in the plane of a and b, and 115 along c.", "Carriers, in r²SCAN: a plasma energy of 1.03 eV, 0.07 states per eV per atom at the Fermi level, and a root mean square speed of 0.44 × 10⁶ m/s. The plasma energy is a root mean square over directions. It is 1.05 in the plane of a and b, and 0.982 along c.", "Scattering: λ = 0.09, and λ_tr = 0.09 with each collision counted by how much it turns the current. Half of λ_tr comes from phonons under 6.6 meV. The lifetime, by Drude's formula, is 45.5 fs.", "In μΩ cm, the resistivity is 1207 λ_tr over the square of the plasma energy in eV, times 0.99 for how fully 300 K excites the phonons, and times 0.95 for the rest: the current favours the states that scatter least, and the bands change within kT of the Fermi level. With only the temperature and the phonons' excitation changed, as in Ziman's formula, it rises by 0.340% per K at 300 K, and falls to 23.2 μΩ cm at 77 K, where that formula errs high. Half of the resistivity at 77 K comes from phonons under 6.5 meV.", "The mean free path, weighted by the current, is 21.9 nm. A square wire 8 nm wide along c, the best of three directions at right angles, would have 229 μΩ cm, if its walls scatter every electron diffusely. Wires in other directions may differ: in our two tests on cubic metals, they gave up to 7% more in NiAl, and about twice as much in ReO₃.", "By Drude's formula, the resistivity is scaled from the plasma energy on the Fermi surface's mesh to the converged one. The mean free path isn't scaled, and its change with the mesh isn't given. With an eighth of the points on the mesh for the Fermi surface, the resistivity comes out 6% lower, and changes by up to 8% along single directions, and the wire's differs by under 1%. That is usually mostly the coarser mesh's own error, and no error bar. The full mesh's density of states is within 3% of the converged one. The phonons' own mesh wasn't refined. The phonons were calculated directly at none of the wavevectors that would double the primitive cell, so an instability there could be missed.", "The remaining notes are on the crystal's structure and ground state.", "The ground state's bands, in r²SCAN, touch or overlap only slightly, and that functional can close a real gap."], "on_the_method": {"known_error": "In our tests it gave 0.35 to 1.6 times the measured resistivities of 37 compounds, and typically 0.85 times. Those runs had passed the checks that this one failed."}}, "run_times": {"this_property": ["r²SCAN single point, 2 runs (14 atoms): 11 s (25 k-points) and 32 s (243 k-points) on 4 vCPUs (AMD EPYC).", "r²SCAN relaxation (14 atoms, 100 k-points, 2 steps): 11 s on 16 vCPUs (AMD EPYC).", "r²SCAN DFPT electron–phonon coupling with its ground state, Boltzmann resistivity and Eliashberg equations (14 atoms, 72 k-points, 9-point q-mesh, 1,944-point fine k- and q-mesh): 97 min on 60 vCPUs (Intel Xeon).", "Together these used 97 vCPU-hours."]}}